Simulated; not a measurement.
{"material": "amorphous B₁O₀.₆N₀.₆ on GaN", "family": "amorphous insulators on GaN and silicon carbide", "design": {"channel": "GaN", "host": "B", "guest": null, "share": 0.2, "nitrogen": 0.5}, "what": "one periodic stack of amorphous B₁O₀.₆N₀.₆ and GaN(0001), with two interfaces", "formula": "Ga120B69H18N165O45", "method": "Quenched from the melt with the learned potential PET-MAD, and partly relaxed in r²SCAN with the channel's inner planes held. The barriers use this stack's line-up, HSE06 edges for the channel, and dielectric-dependent PBE0 edges for the vibrating glass. The channel is two mirrored halves, whose backs are capped with hydrogen and face each other across a gap.", "check_against_measurements": {"summary": "Barriers for holes were compared with 18 photoemission values from three groups, mostly of simple oxides on GaN. A change of insulator within one group's values was 0.63 eV off, against 1.03 eV for predicting no change, but among the metal oxides alone it was hardly better than predicting no change. Barriers for electrons failed the same check (1.6 eV off, no better than no change), and oxynitrides, the interface's own dipole and the other properties are unchecked.", "properties": {"barrier for holes": {"bar": "missed, with an error in a change of 0.63 eV, where 0.5 was allowed and predicting no change gives 1.03", "least_change_taken_as_resolved": "0.65 eV"}}, "failed": {"barrier for electrons": "an error in a change of 1.63 eV, against a bar of 0.50 and 1.60 for predicting no change"}}, "known_limit": "Against 12 measured cases on GaN and SiC, ten of this method's conduction edges were within about 0.8 eV, as often high as low. MgO's was about 3 eV too low, and that of an oxide of Al and Ti 1.5 eV too high. So a change in the barrier for electrons between insulators was no better than predicting none.", "caveats": ["By our own rule, a cell is partly crystallised if its cations' strongest Bragg peak is over half a perfect crystal's. Glassy ones have 0.15 to 0.4 of it, and some lie between.", "The hybrid's gaps of these glasses can miss those of real films by about 2 eV either way. Silica's is 9.9 eV against a measured 8.9 (Afanas'ev and Stesmans, 2000), and MgO's barriers on GaN are 2.3 eV for holes and 0.1 for electrons, against a measured 1.2 and 2.8 (Supardan and colleagues, 2019)."], "quench_ps": 13.8, "partly_crystallised": false, "strongest_bragg_peak_of_the_cations": 0.177, "barriers_ev": {"electrons": null, "holes": null}, "r2scan_gap_at_one_k_point_ev": 0.1, "largest_force_left_ev_angstrom": 0.071, "structure_from_learned_potential": {"lattice_angstrom": [[9.567, 5.524, 0.0], [-9.567, 5.524, 0.0], [0.0, 0.0, 48.022]], "sites_fractional": [["Ga", 0.0052, 0.4981, 0.5875], ["Ga", 0.165, 0.8348, 0.582], ["Ga", 0.9978, 0.0046, 0.585], ["Ga", 0.1706, 0.3367, 0.5797], ["Ga", 0.3325, 0.6701, 0.5836], ["Ga", 0.3366, 0.1691, 0.579], ["Ga", 0.5034, 0.5078, 0.5813], ["Ga", 0.6647, 0.8311, 0.5812], ["Ga", 0.4991, 0.0064, 0.5804], ["Ga", 0.6636, 0.3373, 0.5842], ["Ga", 0.8398, 0.6683, 0.5843], ["Ga", 0.8244, 0.1594, 0.5859], ["N", 0.163, 0.6664, 0.5711], ["N", 0.327, 0.9993, 0.5683], ["N", 0.1671, 0.1649, 0.5704], ["N", 0.3379, 0.5078, 0.5692], ["N", 0.4977, 0.8371, 0.5705], ["N", 0.4994, 0.3371, 0.5699], ["N", 0.6747, 0.6669, 0.5694], ["N", 0.8322, 0.9993, 0.5702], ["N", 0.6683, 0.1741, 0.5706], ["N", 0.8384, 0.4993, 0.5726], ["N", 0.9999, 0.8392, 0.5713], ["N", 0.9961, 0.3286, 0.5721], ["Ga", 0.1654, 0.6655, 0.5302], ["Ga", 0.332, 0.9989, 0.5282], ["Ga", 0.1655, 0.1652, 0.5292], ["Ga", 0.3345, 0.5018, 0.5289], ["Ga", 0.4993, 0.8332, 0.5296], ["Ga", 0.5012, 0.3344, 0.529], ["Ga", 0.6688, 0.667, 0.5292], ["Ga", 0.8338, 0.0006, 0.5299], ["Ga", 0.6684, 0.1685, 0.5299], ["Ga", 0.835, 0.5002, 0.5309], ["Ga", 0.9993, 0.8343, 0.5302], ["Ga", 0.9976, 0.3327, 0.5306], ["N", 0.0, 0.5, 0.5169], ["N", 0.1667, 0.8333, 0.5169], ["N", 0.0, 0.0, 0.5169], ["N", 0.1667, 0.3333, 0.5169], ["N", 0.3333, 0.6667, 0.5169], ["N", 0.3333, 0.1667, 0.5169], ["N", 0.5, 0.5, 0.5169], ["N", 0.6667, 0.8333, 0.5169], ["N", 0.5, 0.0, 0.5169], ["N", 0.6667, 0.3333, 0.5169], ["N", 0.8333, 0.6667, 0.5169], ["N", 0.8333, 0.1667, 0.5169], ["Ga", 0.0, 0.5, 0.4761], ["Ga", 0.1667, 0.8333, 0.4761], ["Ga", 0.0, 0.0, 0.4761], ["Ga", 0.1667, 0.3333, 0.4761], ["Ga", 0.3333, 0.6667, 0.4761], ["Ga", 0.3333, 0.1667, 0.4761], ["Ga", 0.5, 0.5, 0.4761], ["Ga", 0.6667, 0.8333, 0.4761], ["Ga", 0.5, 0.0, 0.4761], ["Ga", 0.6667, 0.3333, 0.4761], ["Ga", 0.8333, 0.6667, 0.4761], ["Ga", 0.8333, 0.1667, 0.4761], ["N", 0.1667, 0.6667, 0.4628], ["N", 0.3333, 1.0, 0.4628], ["N", 0.1667, 0.1667, 0.4628], ["N", 0.3333, 0.5, 0.4628], ["N", 0.5, 0.8333, 0.4628], ["N", 0.5, 0.3333, 0.4628], ["N", 0.6667, 0.6667, 0.4628], ["N", 0.8333, 1.0, 0.4628], ["N", 0.6667, 0.1667, 0.4628], ["N", 0.8333, 0.5, 0.4628], ["N", 0.0, 0.8333, 0.4628], ["N", 1.0, 0.3333, 0.4628], ["Ga", 0.1667, 0.6667, 0.422], ["Ga", 0.3333, 1.0, 0.422], ["Ga", 0.1667, 0.1667, 0.422], ["Ga", 0.3333, 0.5, 0.422], ["Ga", 0.5, 0.8333, 0.422], ["Ga", 0.5, 0.3333, 0.422], ["Ga", 0.6667, 0.6667, 0.422], ["Ga", 0.8333, 1.0, 0.422], ["Ga", 0.6667, 0.1667, 0.422], ["Ga", 0.8333, 0.5, 0.422], ["Ga", 0.0, 0.8333, 0.422], ["Ga", 1.0, 0.3333, 0.422], ["N", 0.0, 0.5, 0.4087], ["N", 0.1667, 0.8333, 0.4087], ["N", 0.0, 0.0, 0.4087], ["N", 0.1667, 0.3333, 0.4087], ["N", 0.3333, 0.6667, 0.4087], ["N", 0.3333, 0.1667, 0.4087], ["N", 0.5, 0.5, 0.4087], ["N", 0.6667, 0.8333, 0.4087], ["N", 0.5, 0.0, 0.4087], ["N", 0.6667, 0.3333, 0.4087], ["N", 0.8333, 0.6667, 0.4087], ["N", 0.8333, 0.1667, 0.4087], ["Ga", 0.0, 0.5, 0.3679], ["Ga", 0.1667, 0.8333, 0.3679], ["Ga", 0.0, 0.0, 0.3679], ["Ga", 0.1667, 0.3333, 0.3679], ["Ga", 0.3333, 0.6667, 0.3679], ["Ga", 0.3333, 0.1667, 0.3679], ["Ga", 0.5, 0.5, 0.3679], ["Ga", 0.6667, 0.8333, 0.3679], ["Ga", 0.5, 0.0, 0.3679], ["Ga", 0.6667, 0.3333, 0.3679], ["Ga", 0.8333, 0.6667, 0.3679], ["Ga", 0.8333, 0.1667, 0.3679], ["N", 0.1667, 0.6667, 0.3546], ["N", 0.3333, 1.0, 0.3546], ["N", 0.1667, 0.1667, 0.3546], ["N", 0.3333, 0.5, 0.3546], ["N", 0.5, 0.8333, 0.3546], ["N", 0.5, 0.3333, 0.3546], ["N", 0.6667, 0.6667, 0.3546], ["N", 0.8333, 1.0, 0.3546], ["N", 0.6667, 0.1667, 0.3546], ["N", 0.8333, 0.5, 0.3546], ["N", 0.0, 0.8333, 0.3546], ["N", 1.0, 0.3333, 0.3546], ["H", 0.3333, 1.0, 0.3334], ["H", 0.1667, 0.1667, 0.3334], ["H", 0.3333, 0.5, 0.3334], ["H", 0.5, 0.8333, 0.3334], ["H", 0.6667, 0.6667, 0.3334], ["H", 0.6667, 0.1667, 0.3334], ["H", 0.8333, 0.5, 0.3334], ["H", 0.0, 0.8333, 0.3334], ["H", 1.0, 0.3333, 0.3334], ["Ga", 0.0121, 0.4988, 0.0004], ["Ga", 0.1711, 0.8268, 0.0036], ["Ga", 0.0003, 0.9975, 0.9987], ["Ga", 0.1761, 0.3188, 0.9984], ["Ga", 0.3487, 0.6659, 0.0005], ["Ga", 0.3262, 0.1586, 0.0021], ["Ga", 0.5014, 0.5156, 0.9974], ["Ga", 0.6522, 0.8156, 0.0009], ["Ga", 0.4993, 0.995, 0.0022], ["Ga", 0.6676, 0.335, 0.0061], ["Ga", 0.8308, 0.6591, 0.9996], ["Ga", 0.8287, 0.1607, 0.9978], ["N", 0.1768, 0.6612, 0.0148], ["N", 0.3377, 0.9987, 0.0156], ["N", 0.1612, 0.1547, 0.0159], ["N", 0.3291, 0.4908, 0.0134], ["N", 0.5012, 0.8343, 0.0159], ["N", 0.4984, 0.3364, 0.0097], ["N", 0.6704, 0.6615, 0.0149], ["N", 0.8252, 0.9898, 0.0111], ["N", 0.6681, 0.167, 0.0127], ["N", 0.8398, 0.4968, 0.0133], ["N", 0.998, 0.8282, 0.0119], ["N", 0.0036, 0.3243, 0.0103], ["Ga", 0.1688, 0.6658, 0.0548], ["Ga", 0.334, 0.9998, 0.0553], ["Ga", 0.1651, 0.1654, 0.0552], ["Ga", 0.3322, 0.4985, 0.0539], ["Ga", 0.4997, 0.8329, 0.0555], ["Ga", 0.4982, 0.3345, 0.0541], ["Ga", 0.667, 0.6659, 0.0547], ["Ga", 0.8324, 0.9981, 0.0531], ["Ga", 0.6674, 0.1652, 0.0547], ["Ga", 0.836, 0.5019, 0.0547], ["Ga", 0.9992, 0.8335, 0.0536], ["Ga", 0.0014, 0.3318, 0.0529], ["N", 0.0, 0.5, 0.0674], ["N", 0.1667, 0.8333, 0.0674], ["N", 0.0, 0.0, 0.0674], ["N", 0.1667, 0.3333, 0.0674], ["N", 0.3333, 0.6667, 0.0674], ["N", 0.3333, 0.1667, 0.0674], ["N", 0.5, 0.5, 0.0674], ["N", 0.6667, 0.8333, 0.0674], ["N", 0.5, 0.0, 0.0674], ["N", 0.6667, 0.3333, 0.0674], ["N", 0.8333, 0.6667, 0.0674], ["N", 0.8333, 0.1667, 0.0674], ["Ga", 0.0, 0.5, 0.1082], ["Ga", 0.1667, 0.8333, 0.1082], ["Ga", 0.0, 0.0, 0.1082], ["Ga", 0.1667, 0.3333, 0.1082], ["Ga", 0.3333, 0.6667, 0.1082], ["Ga", 0.3333, 0.1667, 0.1082], ["Ga", 0.5, 0.5, 0.1082], ["Ga", 0.6667, 0.8333, 0.1082], ["Ga", 0.5, 0.0, 0.1082], ["Ga", 0.6667, 0.3333, 0.1082], ["Ga", 0.8333, 0.6667, 0.1082], ["Ga", 0.8333, 0.1667, 0.1082], ["N", 0.1667, 0.6667, 0.1215], ["N", 0.3333, 1.0, 0.1215], ["N", 0.1667, 0.1667, 0.1215], ["N", 0.3333, 0.5, 0.1215], ["N", 0.5, 0.8333, 0.1215], ["N", 0.5, 0.3333, 0.1215], ["N", 0.6667, 0.6667, 0.1215], ["N", 0.8333, 1.0, 0.1215], ["N", 0.6667, 0.1667, 0.1215], ["N", 0.8333, 0.5, 0.1215], ["N", 0.0, 0.8333, 0.1215], ["N", 1.0, 0.3333, 0.1215], ["Ga", 0.1667, 0.6667, 0.1622], ["Ga", 0.3333, 1.0, 0.1622], ["Ga", 0.1667, 0.1667, 0.1622], ["Ga", 0.3333, 0.5, 0.1622], ["Ga", 0.5, 0.8333, 0.1622], ["Ga", 0.5, 0.3333, 0.1622], ["Ga", 0.6667, 0.6667, 0.1622], ["Ga", 0.8333, 1.0, 0.1622], ["Ga", 0.6667, 0.1667, 0.1622], ["Ga", 0.8333, 0.5, 0.1622], ["Ga", 0.0, 0.8333, 0.1622], ["Ga", 1.0, 0.3333, 0.1622], ["N", 0.0, 0.5, 0.1756], ["N", 0.1667, 0.8333, 0.1756], ["N", 0.0, 0.0, 0.1756], ["N", 0.1667, 0.3333, 0.1756], ["N", 0.3333, 0.6667, 0.1756], ["N", 0.3333, 0.1667, 0.1756], ["N", 0.5, 0.5, 0.1756], ["N", 0.6667, 0.8333, 0.1756], ["N", 0.5, 0.0, 0.1756], ["N", 0.6667, 0.3333, 0.1756], ["N", 0.8333, 0.6667, 0.1756], ["N", 0.8333, 0.1667, 0.1756], ["Ga", 0.0, 0.5, 0.2163], ["Ga", 0.1667, 0.8333, 0.2163], ["Ga", 0.0, 0.0, 0.2163], ["Ga", 0.1667, 0.3333, 0.2163], ["Ga", 0.3333, 0.6667, 0.2163], ["Ga", 0.3333, 0.1667, 0.2163], ["Ga", 0.5, 0.5, 0.2163], ["Ga", 0.6667, 0.8333, 0.2163], ["Ga", 0.5, 0.0, 0.2163], ["Ga", 0.6667, 0.3333, 0.2163], ["Ga", 0.8333, 0.6667, 0.2163], ["Ga", 0.8333, 0.1667, 0.2163], ["N", 0.1667, 0.6667, 0.2297], ["N", 0.3333, 1.0, 0.2297], ["N", 0.1667, 0.1667, 0.2297], ["N", 0.3333, 0.5, 0.2297], ["N", 0.5, 0.8333, 0.2297], ["N", 0.5, 0.3333, 0.2297], ["N", 0.6667, 0.6667, 0.2297], ["N", 0.8333, 1.0, 0.2297], ["N", 0.6667, 0.1667, 0.2297], ["N", 0.8333, 0.5, 0.2297], ["N", 0.0, 0.8333, 0.2297], ["N", 1.0, 0.3333, 0.2297], ["H", 0.3333, 1.0, 0.2509], ["H", 0.1667, 0.1667, 0.2509], ["H", 0.3333, 0.5, 0.2509], ["H", 0.5, 0.8333, 0.2509], ["H", 0.6667, 0.6667, 0.2509], ["H", 0.6667, 0.1667, 0.2509], ["H", 0.8333, 0.5, 0.2509], ["H", 0.0, 0.8333, 0.2509], ["H", 1.0, 0.3333, 0.2509], ["N", 0.318, 0.3116, 0.8733], ["N", 0.8302, 0.1409, 0.9568], ["N", 0.0474, 0.4869, 0.6271], ["O", 0.9415, 0.3825, 0.7316], ["B", 0.7347, 0.0876, 0.8833], ["B", 0.6583, 0.8451, 0.8972], ["B", 0.3455, 0.8605, 0.7781], ["N", 0.2283, 0.1352, 0.8002], ["B", 0.2662, 0.8941, 0.9049], ["B", 0.1643, 0.7599, 0.7368], ["B", 0.4474, 0.9398, 0.6757], ["B", 0.9571, 0.1255, 0.8343], ["O", 0.7629, 0.6103, 0.9633], ["O", 0.8145, 0.1476, 0.9077], ["O", 0.1015, 0.6195, 0.743], ["B", 0.8567, 0.0253, 0.6346], ["N", 0.461, 0.2194, 0.904], ["N", 0.9768, 0.8, 0.7929], ["B", 0.7555, 0.1508, 0.9322], ["N", 0.9402, 0.2023, 0.7593], ["O", 0.9803, 0.5586, 0.6994], ["O", 0.1433, 0.0291, 0.6634], ["B", 0.3215, 0.1339, 0.8157], ["B", 0.7826, 0.8642, 0.8518], ["B", 0.0397, 0.7532, 0.9098], ["B", 0.4239, 0.4647, 0.8732], ["O", 0.9971, 0.3084, 0.6635], ["B", 0.7003, 0.8274, 0.6741], ["O", 0.5048, 0.971, 0.9644], ["O", 0.581, 0.5159, 0.7575], ["B", 0.7287, 0.3651, 0.6399], ["N", 0.7609, 0.8254, 0.8812], ["O", 0.2559, 0.2843, 0.9662], ["B", 0.2563, 0.9449, 0.955], ["N", 0.5274, 0.6922, 0.7436], ["B", 0.5428, 0.6112, 0.7652], ["O", 0.3489, 0.9392, 0.8], ["B", 0.1934, 0.152, 0.9521], ["O", 0.3873, 0.287, 0.6292], ["N", 0.9728, 0.5167, 0.8885], ["B", 0.1924, 0.8359, 0.6501], ["N", 0.7717, 0.958, 0.659], ["B", 0.6671, 0.5077, 0.9007], ["O", 0.2519, 0.0576, 0.9682], ["B", 0.0514, 0.6968, 0.6918], ["O", 0.5524, 0.4351, 0.6649], ["O", 0.2283, 0.49, 0.6588], ["O", 0.2295, 0.1417, 0.9248], ["O", 0.2806, 0.4498, 0.8275], ["N", 0.3335, 0.9079, 0.6563], ["B", 0.505, 0.0629, 0.7194], ["O", 0.4263, 0.5821, 0.8636], ["B", 0.2105, 0.152, 0.6788], ["O", 0.1308, 0.7964, 0.7113], ["O", 0.2137, 0.3465, 0.6164], ["B", 0.6731, 0.7445, 0.8057], ["O", 0.0977, 0.0719, 0.8734], ["O", 0.1654, 0.6485, 0.8573], ["B", 0.5229, 0.8122, 0.7537], ["B", 0.8373, 0.7688, 0.8947], ["N", 0.0614, 0.7391, 0.6631], ["N", 0.2474, 0.991, 0.8895], ["N", 0.0276, 0.0693, 0.9595], ["N", 0.9756, 0.6933, 0.9354], ["N", 0.2067, 0.0679, 0.7499], ["O", 0.3041, 0.6503, 0.6213], ["B", 0.9346, 0.3278, 0.7581], ["B", 0.9163, 0.8819, 0.7867], ["N", 0.6362, 0.3662, 0.6233], ["N", 0.6215, 0.1556, 0.9299], ["B", 0.1062, 0.6334, 0.8837], ["O", 0.6949, 0.7599, 0.8336], ["N", 0.0606, 0.4376, 0.825], ["N", 0.5349, 0.6501, 0.7938], ["N", 0.2628, 0.8667, 0.7544], ["B", 0.4475, 0.7141, 0.7987], ["B", 0.1963, 0.5468, 0.6349], ["O", 0.4343, 0.095, 0.7383], ["N", 0.6633, 0.4078, 0.7245], ["N", 0.5931, 0.5751, 0.7078], ["B", 0.005, 0.5206, 0.7253], ["O", 0.2715, 0.1687, 0.7033], ["B", 0.1856, 0.1357, 0.727], ["B", 0.6599, 0.2952, 0.7192], ["B", 0.0691, 0.6777, 0.9548], ["B", 0.953, 0.1353, 0.7342], ["B", 0.0824, 0.0841, 0.6463], ["O", 0.6189, 0.941, 0.7424], ["N", 0.7856, 0.0948, 0.6231], ["B", 0.5479, 0.7226, 0.946], ["O", 0.634, 0.9463, 0.8851], ["N", 0.5945, 0.7782, 0.9222], ["B", 0.1438, 0.0754, 0.7771], ["N", 0.7623, 0.1697, 0.8595], ["N", 0.3511, 0.9885, 0.93], ["O", 0.4422, 0.9436, 0.7037], ["B", 0.999, 0.7301, 0.636], ["B", 0.9312, 0.1046, 0.9549], ["B", 0.707, 0.9443, 0.7212], ["N", 0.0022, 0.5955, 0.8148], ["O", 0.5444, 0.5323, 0.6208], ["B", 0.6083, 0.6705, 0.6327], ["B", 0.1081, 0.9639, 0.8839], ["N", 0.9855, 0.0313, 0.6249], ["B", 0.6099, 0.4963, 0.7303], ["N", 0.4281, 0.792, 0.7765], ["B", 0.4526, 0.9944, 0.6382], ["N", 0.9927, 0.0256, 0.7774], ["N", 0.0874, 0.2371, 0.8457], ["B", 0.5315, 0.4063, 0.636], ["N", 0.5902, 0.0504, 0.8172], ["B", 0.9464, 0.127, 0.7833], ["O", 0.8831, 0.9888, 0.8417], ["B", 0.9826, 0.4605, 0.8039], ["B", 0.6001, 0.5623, 0.678], ["B", 0.5876, 0.6958, 0.7172], ["B", 0.6766, 0.1124, 0.8382], ["N", 0.6571, 0.8269, 0.7023], ["N", 0.6471, 0.6883, 0.6613], ["N", 0.5408, 0.4588, 0.8854], ["O", 0.9201, 0.1594, 0.8087], ["B", 0.3227, 0.1006, 0.9127], ["O", 0.921, 0.3986, 0.7799], ["B", 0.4978, 0.0373, 0.9417], ["B", 0.1738, 0.2092, 0.8652], ["N", 0.1809, 0.2427, 0.6598], ["B", 0.2728, 0.2997, 0.6337], ["O", 0.4203, 0.1289, 0.8293], ["O", 0.1347, 0.8279, 0.6222], ["O", 0.031, 0.5475, 0.9636], ["B", 0.0848, 0.57, 0.836], ["N", 0.7621, 0.6428, 0.9119], ["O", 0.8778, 0.671, 0.6232], ["O", 0.7725, 0.8227, 0.7864], ["B", 0.2998, 0.0108, 0.7479], ["O", 0.8224, 0.3567, 0.6535], ["N", 0.5624, 0.0009, 0.6558], ["N", 0.5047, 0.6718, 0.9726], ["O", 0.8419, 0.0489, 0.7183], ["B", 0.6959, 0.0242, 0.6475], ["N", 0.1706, 0.747, 0.9034], ["O", 0.4587, 0.0552, 0.6143], ["O", 0.3905, 0.6979, 0.8246], ["B", 0.8304, 0.6456, 0.9385], ["B", 0.8487, 0.4499, 0.8983], ["O", 0.6221, 0.7756, 0.617], ["N", 0.7099, 0.3958, 0.9056], ["B", 0.1351, 0.3521, 0.6625], ["B", 0.3665, 0.5795, 0.8386], ["O", 0.0823, 0.1684, 0.7236], ["B", 0.5985, 0.2534, 0.9128], ["B", 0.4597, 0.0348, 0.8164], ["B", 0.437, 0.3119, 0.8881], ["N", 0.1841, 0.8087, 0.9648], ["B", 0.1403, 0.3708, 0.8326], ["B", 0.9589, 0.3876, 0.6475], ["O", 0.6379, 0.1705, 0.712], ["B", 0.9883, 0.7023, 0.8043], ["N", 0.989, 0.8265, 0.8918]]}, "structure_after_r2scan": {"lattice_angstrom": [[9.567, 5.524, 0.0], [-9.567, 5.524, 0.0], [0.0, 0.0, 48.022]], "sites_fractional": [["Ga", 0.0057, 0.4984, 0.588], ["Ga", 0.1658, 0.8363, 0.5824], ["Ga", 0.9984, 0.0054, 0.5859], ["Ga", 0.1704, 0.3365, 0.5803], ["Ga", 0.333, 0.6708, 0.5845], ["Ga", 0.339, 0.1715, 0.5822], ["Ga", 0.5035, 0.508, 0.5819], ["Ga", 0.6643, 0.8313, 0.5821], ["Ga", 0.4994, 0.0074, 0.581], ["Ga", 0.6638, 0.3378, 0.5848], ["Ga", 0.8406, 0.6688, 0.5848], ["Ga", 0.8242, 0.1594, 0.5863], ["N", 0.1634, 0.6672, 0.5713], ["N", 0.3277, 0.0016, 0.5689], ["N", 0.1688, 0.1654, 0.5709], ["N", 0.3382, 0.5086, 0.5695], ["N", 0.4977, 0.838, 0.5707], ["N", 0.5002, 0.3379, 0.5702], ["N", 0.675, 0.6673, 0.5698], ["N", 0.8322, 0.9988, 0.5705], ["N", 0.6686, 0.1747, 0.5706], ["N", 0.8386, 0.4997, 0.5727], ["N", 0.0002, 0.8397, 0.5713], ["N", 0.9966, 0.3291, 0.572], ["Ga", 0.1655, 0.6657, 0.5305], ["Ga", 0.3319, 0.9997, 0.5289], ["Ga", 0.1663, 0.165, 0.5299], ["Ga", 0.3346, 0.502, 0.5293], ["Ga", 0.4991, 0.8333, 0.5299], ["Ga", 0.5006, 0.3339, 0.5295], ["Ga", 0.6688, 0.667, 0.5296], ["Ga", 0.8339, 0.0004, 0.5303], ["Ga", 0.6684, 0.1687, 0.5301], ["Ga", 0.8349, 0.5001, 0.5312], ["Ga", 0.9993, 0.8345, 0.5305], ["Ga", 0.9978, 0.3328, 0.5309], ["N", 0.0, 0.5, 0.5169], ["N", 0.1667, 0.8333, 0.5169], ["N", 0.0, 0.0, 0.5169], ["N", 0.1667, 0.3333, 0.5169], ["N", 0.3333, 0.6667, 0.5169], ["N", 0.3333, 0.1667, 0.5169], ["N", 0.5, 0.5, 0.5169], ["N", 0.6667, 0.8333, 0.5169], ["N", 0.5, 0.0, 0.5169], ["N", 0.6667, 0.3333, 0.5169], ["N", 0.8333, 0.6667, 0.5169], ["N", 0.8333, 0.1667, 0.5169], ["Ga", 0.0, 0.5, 0.4761], ["Ga", 0.1667, 0.8333, 0.4761], ["Ga", 0.0, 0.0, 0.4761], ["Ga", 0.1667, 0.3333, 0.4761], ["Ga", 0.3333, 0.6667, 0.4761], ["Ga", 0.3333, 0.1667, 0.4761], ["Ga", 0.5, 0.5, 0.4761], ["Ga", 0.6667, 0.8333, 0.4761], ["Ga", 0.5, 0.0, 0.4761], ["Ga", 0.6667, 0.3333, 0.4761], ["Ga", 0.8333, 0.6667, 0.4761], ["Ga", 0.8333, 0.1667, 0.4761], ["N", 0.1667, 0.6667, 0.4628], ["N", 0.3333, 1.0, 0.4628], ["N", 0.1667, 0.1667, 0.4628], ["N", 0.3333, 0.5, 0.4628], ["N", 0.5, 0.8333, 0.4628], ["N", 0.5, 0.3333, 0.4628], ["N", 0.6667, 0.6667, 0.4628], ["N", 0.8333, 1.0, 0.4628], ["N", 0.6667, 0.1667, 0.4628], ["N", 0.8333, 0.5, 0.4628], ["N", 0.0, 0.8333, 0.4628], ["N", 1.0, 0.3333, 0.4628], ["Ga", 0.1667, 0.6667, 0.422], ["Ga", 0.3333, 1.0, 0.422], ["Ga", 0.1667, 0.1667, 0.422], ["Ga", 0.3333, 0.5, 0.422], ["Ga", 0.5, 0.8333, 0.422], ["Ga", 0.5, 0.3333, 0.422], ["Ga", 0.6667, 0.6667, 0.422], ["Ga", 0.8333, 1.0, 0.422], ["Ga", 0.6667, 0.1667, 0.422], ["Ga", 0.8333, 0.5, 0.422], ["Ga", 0.0, 0.8333, 0.422], ["Ga", 1.0, 0.3333, 0.422], ["N", 0.0, 0.5, 0.4087], ["N", 0.1667, 0.8333, 0.4087], ["N", 0.0, 0.0, 0.4087], ["N", 0.1667, 0.3333, 0.4087], ["N", 0.3333, 0.6667, 0.4087], ["N", 0.3333, 0.1667, 0.4087], ["N", 0.5, 0.5, 0.4087], ["N", 0.6667, 0.8333, 0.4087], ["N", 0.5, 0.0, 0.4087], ["N", 0.6667, 0.3333, 0.4087], ["N", 0.8333, 0.6667, 0.4087], ["N", 0.8333, 0.1667, 0.4087], ["Ga", 0.0, 0.5, 0.3679], ["Ga", 0.1667, 0.8333, 0.3679], ["Ga", 0.0, 0.0, 0.3679], ["Ga", 0.1667, 0.3333, 0.3679], ["Ga", 0.3333, 0.6667, 0.3679], ["Ga", 0.3333, 0.1667, 0.3679], ["Ga", 0.5, 0.5, 0.3679], ["Ga", 0.6667, 0.8333, 0.3679], ["Ga", 0.5, 0.0, 0.3679], ["Ga", 0.6667, 0.3333, 0.3679], ["Ga", 0.8333, 0.6667, 0.3679], ["Ga", 0.8333, 0.1667, 0.3679], ["N", 0.1667, 0.6667, 0.3546], ["N", 0.3333, 1.0, 0.3546], ["N", 0.1667, 0.1667, 0.3546], ["N", 0.3333, 0.5, 0.3546], ["N", 0.5, 0.8333, 0.3546], ["N", 0.5, 0.3333, 0.3546], ["N", 0.6667, 0.6667, 0.3546], ["N", 0.8333, 1.0, 0.3546], ["N", 0.6667, 0.1667, 0.3546], ["N", 0.8333, 0.5, 0.3546], ["N", 0.0, 0.8333, 0.3546], ["N", 1.0, 0.3333, 0.3546], ["H", 0.3333, 1.0, 0.3334], ["H", 0.1667, 0.1667, 0.3334], ["H", 0.3333, 0.5, 0.3334], ["H", 0.5, 0.8333, 0.3334], ["H", 0.6667, 0.6667, 0.3334], ["H", 0.6667, 0.1667, 0.3334], ["H", 0.8333, 0.5, 0.3334], ["H", 0.0, 0.8333, 0.3334], ["H", 1.0, 0.3333, 0.3334], ["Ga", 0.0087, 0.5031, 0.9999], ["Ga", 0.172, 0.8313, 0.0017], ["Ga", 0.0012, 0.0036, 0.9976], ["Ga", 0.1724, 0.3272, 0.9993], ["Ga", 0.3469, 0.6699, 0.9997], ["Ga", 0.3244, 0.1542, 0.0015], ["Ga", 0.5001, 0.5189, 0.9968], ["Ga", 0.6503, 0.8179, 0.0006], ["Ga", 0.4979, 0.9984, 0.0017], ["Ga", 0.6664, 0.3381, 0.0048], ["Ga", 0.8292, 0.6622, 0.9995], ["Ga", 0.8259, 0.165, 0.9981], ["N", 0.1752, 0.6635, 0.0145], ["N", 0.3373, 0.9979, 0.0165], ["N", 0.163, 0.1606, 0.015], ["N", 0.3298, 0.4959, 0.0138], ["N", 0.5007, 0.8381, 0.0157], ["N", 0.4953, 0.3367, 0.0094], ["N", 0.6682, 0.6639, 0.015], ["N", 0.825, 0.9936, 0.0109], ["N", 0.666, 0.1703, 0.0132], ["N", 0.837, 0.4995, 0.0137], ["N", 0.9978, 0.8326, 0.0115], ["N", 0.0003, 0.3287, 0.011], ["Ga", 0.1689, 0.6664, 0.0542], ["Ga", 0.3338, 0.9992, 0.0554], ["Ga", 0.1652, 0.1657, 0.0545], ["Ga", 0.3325, 0.4996, 0.0538], ["Ga", 0.4995, 0.8335, 0.0551], ["Ga", 0.4976, 0.3346, 0.0533], ["Ga", 0.6668, 0.6663, 0.0545], ["Ga", 0.8321, 0.9983, 0.0526], ["Ga", 0.6668, 0.1658, 0.0544], ["Ga", 0.8354, 0.5017, 0.0544], ["Ga", 0.9994, 0.8341, 0.0529], ["Ga", 0.0008, 0.3329, 0.0527], ["N", 0.0, 0.5, 0.0674], ["N", 0.1667, 0.8333, 0.0674], ["N", 0.0, 0.0, 0.0674], ["N", 0.1667, 0.3333, 0.0674], ["N", 0.3333, 0.6667, 0.0674], ["N", 0.3333, 0.1667, 0.0674], ["N", 0.5, 0.5, 0.0674], ["N", 0.6667, 0.8333, 0.0674], ["N", 0.5, 0.0, 0.0674], ["N", 0.6667, 0.3333, 0.0674], ["N", 0.8333, 0.6667, 0.0674], ["N", 0.8333, 0.1667, 0.0674], ["Ga", 0.0, 0.5, 0.1082], ["Ga", 0.1667, 0.8333, 0.1082], ["Ga", 0.0, 0.0, 0.1082], ["Ga", 0.1667, 0.3333, 0.1082], ["Ga", 0.3333, 0.6667, 0.1082], ["Ga", 0.3333, 0.1667, 0.1082], ["Ga", 0.5, 0.5, 0.1082], ["Ga", 0.6667, 0.8333, 0.1082], ["Ga", 0.5, 0.0, 0.1082], ["Ga", 0.6667, 0.3333, 0.1082], ["Ga", 0.8333, 0.6667, 0.1082], ["Ga", 0.8333, 0.1667, 0.1082], ["N", 0.1667, 0.6667, 0.1215], ["N", 0.3333, 1.0, 0.1215], ["N", 0.1667, 0.1667, 0.1215], ["N", 0.3333, 0.5, 0.1215], ["N", 0.5, 0.8333, 0.1215], ["N", 0.5, 0.3333, 0.1215], ["N", 0.6667, 0.6667, 0.1215], ["N", 0.8333, 1.0, 0.1215], ["N", 0.6667, 0.1667, 0.1215], ["N", 0.8333, 0.5, 0.1215], ["N", 0.0, 0.8333, 0.1215], ["N", 1.0, 0.3333, 0.1215], ["Ga", 0.1667, 0.6667, 0.1622], ["Ga", 0.3333, 1.0, 0.1622], ["Ga", 0.1667, 0.1667, 0.1622], ["Ga", 0.3333, 0.5, 0.1622], ["Ga", 0.5, 0.8333, 0.1622], ["Ga", 0.5, 0.3333, 0.1622], ["Ga", 0.6667, 0.6667, 0.1622], ["Ga", 0.8333, 1.0, 0.1622], ["Ga", 0.6667, 0.1667, 0.1622], ["Ga", 0.8333, 0.5, 0.1622], ["Ga", 0.0, 0.8333, 0.1622], ["Ga", 1.0, 0.3333, 0.1622], ["N", 0.0, 0.5, 0.1756], ["N", 0.1667, 0.8333, 0.1756], ["N", 0.0, 0.0, 0.1756], ["N", 0.1667, 0.3333, 0.1756], ["N", 0.3333, 0.6667, 0.1756], ["N", 0.3333, 0.1667, 0.1756], ["N", 0.5, 0.5, 0.1756], ["N", 0.6667, 0.8333, 0.1756], ["N", 0.5, 0.0, 0.1756], ["N", 0.6667, 0.3333, 0.1756], ["N", 0.8333, 0.6667, 0.1756], ["N", 0.8333, 0.1667, 0.1756], ["Ga", 0.0, 0.5, 0.2163], ["Ga", 0.1667, 0.8333, 0.2163], ["Ga", 0.0, 0.0, 0.2163], ["Ga", 0.1667, 0.3333, 0.2163], ["Ga", 0.3333, 0.6667, 0.2163], ["Ga", 0.3333, 0.1667, 0.2163], ["Ga", 0.5, 0.5, 0.2163], ["Ga", 0.6667, 0.8333, 0.2163], ["Ga", 0.5, 0.0, 0.2163], ["Ga", 0.6667, 0.3333, 0.2163], ["Ga", 0.8333, 0.6667, 0.2163], ["Ga", 0.8333, 0.1667, 0.2163], ["N", 0.1667, 0.6667, 0.2297], ["N", 0.3333, 1.0, 0.2297], ["N", 0.1667, 0.1667, 0.2297], ["N", 0.3333, 0.5, 0.2297], ["N", 0.5, 0.8333, 0.2297], ["N", 0.5, 0.3333, 0.2297], ["N", 0.6667, 0.6667, 0.2297], ["N", 0.8333, 1.0, 0.2297], ["N", 0.6667, 0.1667, 0.2297], ["N", 0.8333, 0.5, 0.2297], ["N", 0.0, 0.8333, 0.2297], ["N", 1.0, 0.3333, 0.2297], ["H", 0.3333, 1.0, 0.2509], ["H", 0.1667, 0.1667, 0.2509], ["H", 0.3333, 0.5, 0.2509], ["H", 0.5, 0.8333, 0.2509], ["H", 0.6667, 0.6667, 0.2509], ["H", 0.6667, 0.1667, 0.2509], ["H", 0.8333, 0.5, 0.2509], ["H", 0.0, 0.8333, 0.2509], ["H", 1.0, 0.3333, 0.2509], ["N", 0.303, 0.3322, 0.8773], ["N", 0.8159, 0.1531, 0.9572], ["N", 0.0466, 0.4851, 0.6274], ["O", 0.941, 0.3847, 0.731], ["B", 0.7364, 0.1089, 0.8843], ["B", 0.6479, 0.8629, 0.898], ["B", 0.3483, 0.8711, 0.7773], ["N", 0.2273, 0.1522, 0.7997], ["B", 0.2567, 0.9108, 0.9028], ["B", 0.164, 0.7626, 0.7366], ["B", 0.4484, 0.9516, 0.6766], ["B", 0.9547, 0.1328, 0.8347], ["O", 0.7566, 0.6118, 0.9642], ["O", 0.81, 0.1833, 0.9083], ["O", 0.1035, 0.6217, 0.7424], ["B", 0.8528, 0.0225, 0.6348], ["N", 0.4487, 0.2397, 0.9067], ["N", 0.9798, 0.8093, 0.7924], ["B", 0.7443, 0.1733, 0.9327], ["N", 0.9362, 0.2048, 0.7593], ["O", 0.9878, 0.5605, 0.6982], ["O", 0.1294, 0.0258, 0.6666], ["B", 0.3279, 0.1557, 0.8136], ["B", 0.778, 0.8781, 0.8525], ["B", 0.0295, 0.7686, 0.9101], ["B", 0.4078, 0.485, 0.8763], ["O", 0.9979, 0.3088, 0.6639], ["B", 0.6936, 0.825, 0.6743], ["O", 0.4984, 0.9834, 0.9641], ["O", 0.5865, 0.5256, 0.7586], ["B", 0.7274, 0.3657, 0.6407], ["N", 0.7514, 0.8452, 0.8823], ["O", 0.2355, 0.3072, 0.9645], ["B", 0.2543, 0.9432, 0.9547], ["N", 0.5258, 0.6965, 0.7441], ["B", 0.5436, 0.6185, 0.7661], ["O", 0.3584, 0.9607, 0.7977], ["B", 0.1681, 0.1841, 0.9497], ["O", 0.382, 0.2806, 0.6282], ["N", 0.9551, 0.5406, 0.887], ["B", 0.1949, 0.8442, 0.6501], ["N", 0.7668, 0.9557, 0.6589], ["B", 0.6537, 0.5295, 0.903], ["O", 0.2459, 0.0407, 0.971], ["B", 0.0554, 0.6994, 0.6915], ["O", 0.544, 0.4308, 0.6654], ["O", 0.2281, 0.492, 0.6592], ["O", 0.2193, 0.1501, 0.9281], ["O", 0.2799, 0.4609, 0.8289], ["N", 0.3355, 0.9197, 0.6566], ["B", 0.5038, 0.0734, 0.7205], ["O", 0.4092, 0.6008, 0.866], ["B", 0.2073, 0.1546, 0.6803], ["O", 0.1293, 0.7992, 0.711], ["O", 0.2116, 0.3465, 0.6168], ["B", 0.6683, 0.7517, 0.8069], ["O", 0.0802, 0.0975, 0.8803], ["O", 0.1558, 0.6537, 0.8568], ["B", 0.5195, 0.8166, 0.7534], ["B", 0.8278, 0.7894, 0.8965], ["N", 0.0653, 0.7435, 0.6627], ["N", 0.2364, 0.0126, 0.89], ["N", 0.0148, 0.0854, 0.9594], ["N", 0.9706, 0.7069, 0.9362], ["N", 0.2028, 0.0696, 0.7506], ["O", 0.3028, 0.6535, 0.622], ["B", 0.9309, 0.3299, 0.7579], ["B", 0.9139, 0.8875, 0.787], ["N", 0.6346, 0.3666, 0.624], ["N", 0.6119, 0.1774, 0.9316], ["B", 0.0933, 0.6506, 0.882], ["O", 0.6847, 0.7733, 0.8349], ["N", 0.0584, 0.4449, 0.8241], ["N", 0.5317, 0.6564, 0.7944], ["N", 0.2602, 0.8696, 0.7543], ["B", 0.4439, 0.7203, 0.7987], ["B", 0.1952, 0.5473, 0.6354], ["O", 0.434, 0.1015, 0.7401], ["N", 0.6776, 0.4241, 0.7261], ["N", 0.5858, 0.5736, 0.7083], ["B", 0.0084, 0.5222, 0.7246], ["O", 0.2729, 0.1764, 0.7042], ["B", 0.1825, 0.1366, 0.7278], ["B", 0.6642, 0.3071, 0.7201], ["B", 0.062, 0.6801, 0.9541], ["B", 0.9493, 0.1366, 0.7345], ["B", 0.077, 0.0805, 0.648], ["O", 0.614, 0.9448, 0.7416], ["N", 0.7822, 0.0925, 0.6231], ["B", 0.5361, 0.7275, 0.9457], ["O", 0.6292, 0.9728, 0.8895], ["N", 0.5792, 0.7881, 0.9224], ["B", 0.1401, 0.0813, 0.7776], ["N", 0.7721, 0.1706, 0.8582], ["N", 0.3445, 0.9988, 0.9293], ["O", 0.4394, 0.9552, 0.7043], ["B", 0.0022, 0.733, 0.636], ["B", 0.9156, 0.1168, 0.954], ["B", 0.7028, 0.9468, 0.7209], ["N", 0.9917, 0.597, 0.8143], ["O", 0.5388, 0.5287, 0.6212], ["B", 0.6014, 0.667, 0.6333], ["B", 0.095, 0.9864, 0.8864], ["N", 0.9841, 0.032, 0.6258], ["B", 0.6124, 0.5026, 0.7315], ["N", 0.4274, 0.7991, 0.7763], ["B", 0.4558, 0.0027, 0.6387], ["N", 0.9893, 0.0306, 0.778], ["N", 0.0834, 0.2469, 0.8459], ["B", 0.5282, 0.4036, 0.6364], ["N", 0.599, 0.0734, 0.8156], ["B", 0.9427, 0.1314, 0.7838], ["O", 0.8887, 0.9943, 0.8418], ["B", 0.978, 0.465, 0.8033], ["B", 0.5917, 0.5589, 0.6788], ["B", 0.5823, 0.6964, 0.7176], ["B", 0.6862, 0.1255, 0.8367], ["N", 0.6516, 0.8267, 0.7023], ["N", 0.6403, 0.6849, 0.6618], ["N", 0.5237, 0.4816, 0.8897], ["O", 0.9157, 0.1639, 0.809], ["B", 0.3141, 0.1146, 0.9138], ["O", 0.9161, 0.4017, 0.7793], ["B", 0.4896, 0.051, 0.9415], ["B", 0.1615, 0.2276, 0.8683], ["N", 0.1833, 0.2453, 0.6602], ["B", 0.2699, 0.2979, 0.634], ["O", 0.4311, 0.1539, 0.8263], ["O", 0.1372, 0.8371, 0.622], ["O", 0.0139, 0.5471, 0.9635], ["B", 0.0776, 0.575, 0.8352], ["N", 0.7536, 0.6638, 0.914], ["O", 0.8805, 0.6715, 0.6232], ["O", 0.7699, 0.8256, 0.7879], ["B", 0.2968, 0.0146, 0.7487], ["O", 0.8212, 0.3553, 0.6539], ["N", 0.5647, 0.011, 0.6569], ["N", 0.5002, 0.6757, 0.9728], ["O", 0.838, 0.0496, 0.7181], ["B", 0.6936, 0.0255, 0.648], ["N", 0.1589, 0.7648, 0.9016], ["O", 0.4635, 0.0624, 0.6145], ["O", 0.3864, 0.7087, 0.8243], ["B", 0.8253, 0.657, 0.9391], ["B", 0.833, 0.472, 0.8976], ["O", 0.6127, 0.7706, 0.6173], ["N", 0.6969, 0.4176, 0.9072], ["B", 0.1363, 0.3535, 0.663], ["B", 0.3589, 0.5926, 0.8397], ["O", 0.0778, 0.167, 0.7238], ["B", 0.5872, 0.2747, 0.9142], ["B", 0.4695, 0.059, 0.8138], ["B", 0.4223, 0.3338, 0.8917], ["N", 0.1878, 0.8021, 0.9636], ["B", 0.1385, 0.3795, 0.8322], ["B", 0.9583, 0.3865, 0.6479], ["O", 0.6357, 0.1804, 0.7126], ["B", 0.9812, 0.7052, 0.8035], ["N", 0.9788, 0.8481, 0.8944]]}, "definitions": "The barrier for holes is the channel's valence edge less the insulator's, and that for electrons is the insulator's conduction edge less the channel's. By our own rule, the glass's valence edge passes over one filled level for every 20 anions, which in oxides usually puts it 0.2 to 0.7 eV under the highest, and with nitrogen can put it further. Its conduction edge passes over up to as many empty levels that are spread over fewer than ten atoms.", "notes_on_the_results": {"why_null": "Most of this design's stacks have no gap, so charge can cross their interfaces and pin the line-up. The mean barriers are left null, as are those of each stack with no gap."}, "run_times": ["r²SCAN and HSE06 on the channel's crystal (4 atoms): 11 s on 16 vCPUs (Intel Xeon).", "melt, quench and vibrations of the glass with PET-MAD, 6 runs (143 atoms): 3,389 to 4,560 s each on 4 vCPUs (AMD EPYC).", "r²SCAN relaxation of the glass in the DFT code, 6 runs (143 atoms): 222 to 706 s each on 16 vCPUs (AMD EPYC).", "levels of the glass in the DFT code, once with HSE06 and twice with dielectric-dependent PBE0, 6 runs (143 atoms): 237 to 457 s each on 16 vCPUs (AMD EPYC, Intel Xeon).", "melt and quench of the insulator on the channel with PET-MAD, 10 runs (327 atoms): 927 to 4,980 s each on 16 vCPUs (AMD EPYC, Intel Xeon).", "r²SCAN relaxation of the stack in the DFT code, 10 runs (417 atoms): 541 to 2,283 s each on 16 vCPUs (AMD EPYC, Intel Xeon)."]}